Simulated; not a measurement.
{"formula": "C14H16FN5O3", "space_group": "P-1", "property": "Bader charges", "method": {"name": "r²SCAN+rVV10, with Bader's analysis of the density", "program": "our DFT code", "known_error": "In our tests on over 100 crystals, our DFT code's and VASP's mean charges of an element differed by 0.01 e in the median, and by about 0.3 e at most, in perchlorates, where our DFT code's match a calculation with all the electrons."}, "notes": ["Sites are numbered by element in the order of the structure's list, and are given only where an element's atoms differ by 0.05 e or more.", "A Bader charge is not an oxidation state: in a salt it's usually smaller, and in an alloy it also counts how the atoms share the space.", "Our own script averages the atoms' charges, and gives any maximum of the density on a bond between two like atoms of a non-metal or metalloid to those atoms.", "The remaining notes are on the crystal's structure and ground state.", "In a crystal of molecules, the gap in r²SCAN+rVV10 was typically 35 to 45% narrower than by G₀W₀ in our tests."], "structure": {"cell": {"a": 7.853, "b": 10.095, "c": 10.482, "alpha": 60.92, "beta": 69.55, "gamma": 72.77}, "sites": [["C", "2i", 0.0651, 0.1758, 0.1889], ["C", "2i", 0.0785, 0.2459, 0.2723], ["C", "2i", 0.1383, 0.2454, 0.032], ["C", "2i", 0.1656, 0.3749, 0.204], ["C", "2i", 0.1913, 0.7578, 0.5361], ["C", "2i", 0.1818, 0.3513, 0.4471], ["C", "2i", 0.2162, 0.3755, 0.9621], ["C", "2i", 0.2305, 0.444, 0.0454], ["C", "2i", 0.2505, 0.5752, 0.2142], ["C", "2i", 0.3052, 0.5871, 0.966], ["C", "2i", 0.3022, 0.6545, 0.0607], ["C", "2i", 0.3264, 0.2157, 0.4934], ["C", "2i", 0.3235, 0.357, 0.5091], ["C", "2i", 0.3681, 0.8001, 0.0048], ["H", "2i", 0.0447, 0.3403, 0.5201], ["H", "2i", 0.083, 0.0104, 0.8656], ["H", "2i", 0.0459, 0.9954, 0.6212], ["H", "2i", 0.1265, 0.9166, 0.1635], ["H", "2i", 0.2024, 0.6429, 0.545], ["H", "2i", 0.2474, 0.8353, 0.4202], ["H", "2i", 0.2667, 0.4284, 0.8408], ["H", "2i", 0.2646, 0.7504, 0.6112], ["H", "2i", 0.263, 0.621, 0.2843], ["H", "2i", 0.2805, 0.1152, 0.5922], ["H", "2i", 0.2747, 0.3554, 0.6202], ["H", "2i", 0.4235, 0.8216, 0.794], ["H", "2i", 0.4204, 0.1012, 0.7428], ["H", "2i", 0.4356, 0.1967, 0.4039], ["H", "2i", 0.4328, 0.424, 0.4324], ["H", "2i", 0.4626, -0.0132, 0.1302], ["O", "2i", -0.0001, 0.1798, 0.4243], ["O", "2i", 0.3669, 0.6447, 0.8258], ["O", "2i", 0.3778, 0.8474, 0.0917], ["N", "2i", 0.0084, 0.0566, 0.7878], ["N", "2i", 0.0261, 0.9477, 0.7346], ["N", "2i", 0.1897, 0.4396, 0.2871], ["N", "2i", 0.4161, 0.8785, 0.8546], ["N", "2i", 0.5095, 1.0045, 0.7862], ["F", "2i", 0.1251, 0.1856, 0.9452]], "relaxed_in": "r²SCAN+rVV10", "starting_structure": "a measured one from the Crystallography Open Database"}, "values": {"mean_charges_e": {"C": 0.4, "H": 0.21, "O": -1.22, "N": -0.92, "F": -0.7}, "charges_of_unlike_sites_e": {"C1": 0.53, "C2": 0.59, "C3": 0.49, "C4": 0.4, "C5": 0.4, "C6": 0.32, "C7": 0.05, "C8": 0.01, "C9": 0.49, "C10": 0.94, "C11": 0.0, "C12": -0.05, "C13": -0.08, "C14": 1.48, "H1": 0.08, "H2": 0.39, "H3": 0.47, "H4": 0.44, "H5": 0.0, "H6": 0.08, "H7": 0.09, "H8": 0.09, "H9": 0.12, "H10": 0.08, "H11": 0.05, "H12": 0.5, "H13": 0.38, "H14": 0.07, "H15": 0.06, "H16": 0.46, "O1": -1.15, "O2": -1.23, "O3": -1.27, "N1": -0.73, "N2": -0.87, "N3": -1.33, "N4": -0.94, "N5": -0.71}, "mean_basin_volumes_Å3": {"C": 8.6, "H": 5.2, "O": 14.8, "N": 13.2, "F": 15.4}}, "ground_state": {"method": "r²SCAN+rVV10", "program": "our DFT code", "energy_above_hull_meV_per_atom": 309, "magnetic_order": "none"}, "notes_on_the_results": {"notes": ["The remaining notes are on the crystal's structure and ground state.", "Its volume ends 7% smaller than in the measured structure from which it began. The calculation leaves out thermal and zero-point expansion."]}, "run_times": {"this_property": ["Our DFT code, r²SCAN+rVV10 single point with Bader charges (78 atoms, 64 k-points): 84 s on 16 vCPUs (Intel Xeon)."]}}